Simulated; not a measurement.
{"formula": "LiSr2Si3", "space_group": "Fddd", "property": "optical response and colour of a metal", "method": {"name": "r²SCAN", "program": "dft", "known_error": "In our tests on 21 metals, its reflectance near 633 nm missed the measured one by 4 percentage points in the median, but by 19 to 28 in copper, TiN and AuAl₂, and in an earlier test by 38 in VN."}, "notes": ["The spectrum is that of independent particles, without local fields or spin–orbit coupling. The free electrons' damping isn't calculated, but taken as 0.1 eV. The transitions between bands are smeared by 0.1 eV, and their lifetimes, which would smooth peaks and dips, are left out.", "A reflectance is a flat surface's at normal incidence, and the colour is that of its mirror reflection in daylight. They and ε are means over polarisations. The film is free-standing and has that mean ε, and the sunlight is AM1.5G. The sphere is far smaller than the wavelength, and a value for a range is a mean over photon energy."], "caution": "Some of these results are doubtful; see the notes after them.", "values": {"unscreened_plasma_energy_of_free_electrons_eV": null, "polarisation_of_plasmon_and_onset": "none, as they are those of the mean ε", "lowest_plasmon_eV": null, "interband_onset_eV": null, "reflectance_percent": {"450 nm": 40, "550 nm": 37, "633 nm": 36, "650 nm": 36}, "permittivity_at_633_nm": {"ε1": 10, "ε2": 9.5}, "interband_ε2": {"0.5 eV": 13, "0.75 eV": 9.3, "1 eV": 12, "1.25 eV": 16, "1.5 eV": 8.7, "2 eV": 9.6, "3 eV": 13, "5 eV": 7.1}, "colour_CIELAB": {"L*": 67, "a*": -1, "b*": -3, "C*": 4}, "sunlight_absorbed_by_an_opaque_piece_percent": 61, "daylight_through_a_10_nm_film_percent": 38, "width_of_hyperbolic_range_eV": 0.0, "absorption_of_a_small_sphere_in_water_um2_per_um3": {"400 to 700 nm": 11, "700 to 1350 nm": 5.1}, "mean_interband_ε2_from_800_to_2500_nm": 12}, "structure": {"origin_choice": 2, "cell": {"a": 8.523, "b": 14.813, "c": 18.245}, "sites": [["Li", "16f", 0.125, 0.2922, 0.125], ["Sr", "16g", 0.125, 0.125, 0.0009], ["Sr", "16g", 0.125, 0.125, 0.5006], ["Si", "16f", 0.125, 0.4642, 0.125], ["Si", "32h", 0.1154, 0.2949, 0.878]], "relaxed_in": "r²SCAN", "starting_structure": "a calculated one from the Materials Project"}, "ground_state": {"method": "r²SCAN", "program": "dft", "energy_above_hull_meV_per_atom": 0, "magnetic_order": "none"}, "notes_on_the_results": {"notes": ["In this method it is a semimetal, whose few free carriers depend on how the Fermi level is smeared. Their plasma energy comes out about 0.5 eV (0.5 along a, 0.6 along b and 0.4 along c), which is too rough to count as a value, and the plasmon gets none either.", "Up to 8 eV, the mean ε₂ of the transitions between bands has local peaks of 13 at 0.5 eV, 16 at 1.2 eV and 13 at 2.9 eV. It is already over 1 at 0.3 eV, the lowest energy that is looked at, so no onset is given.", "At 633 nm, depending on the polarisation, it reflects 38% along a, 40% along b and 31% along c, a contrast of 9 points.", "Between 0.5 and 5 eV, a small sphere of it in water absorbs with its most prominent peak at 1.48 eV, where its cross-section for each volume is 8.0 μm² per μm³ and ε is 3.2 + 11i for the polarisation that absorbs most. By 5 eV that cross-section has risen further, to 72. The sphere's plasmon needs ε₁ near −3.5 and a small ε₂.", "From 3.88 eV to 4.78 eV, ε₁ is negative for one polarisation and positive for another, and that is the widest of several such stretches. But to count as hyperbolic it has to be larger in size than ε₂ in both, and no such range is 0.05 eV wide. Within that stretch it comes nearest at 4.63 eV, where ε is −4.2 + 9.9i along a, −4.9 + 10i along b and 5.0 + 11i along c.", "The remaining notes are on the crystal's structure and ground state.", "The ground state's bands, in r²SCAN, touch or overlap only slightly, and that functional can close a real gap."]}, "run_times": {"this_property": ["r²SCAN single point with independent-particle optics (24 atoms, 5×5×5 k-mesh, 200 empty bands): 18 min on 16 vCPUs (AMD EPYC)."]}}